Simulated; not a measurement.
{"formula": "Ti5Fe4Ga", "space_group": "P4/mmm", "property": "Bader charges", "method": {"name": "r²SCAN, with Bader's analysis of the density", "program": "our DFT code", "known_error": "In our tests on over 100 crystals, our DFT code's and VASP's mean charges of an element differed by 0.01 e in the median, and by about 0.3 e at most, in perchlorates, where our DFT code's match a calculation with all the electrons."}, "notes": ["Sites are numbered by element in the order of the structure's list, and are given only where an element's atoms differ by 0.05 e or more.", "A Bader charge is not an oxidation state: in a salt it's usually smaller, and in an alloy it also counts how the atoms share the space.", "Our own script averages the atoms' charges, and gives any maximum of the density on a bond between two like atoms of a non-metal or metalloid to those atoms.", "Electrons between the atoms, as in an electride, count as an atom's unless the density has a maximum there.", "The remaining notes are on the crystal's structure and ground state.", "r²SCAN puts the magnetic metals Cr, Fe and Co too low in energy beside many of their compounds, so one that has been made can seem unstable, most of all where that element is among its competing phases.", "r²SCAN can give a metal moments that are too large, or that the real one lacks, and can choose the wrong order."], "caution": "The crystal's structure or ground state is in some doubt; see the notes after the results.", "values": {"mean_charges_e": {"Ti": 1.2, "Fe": -1.23, "Ga": -1.07}, "charges_of_unlike_sites_e": {"Ti1": 1.21, "Ti2": 1.22, "Ti3": 1.17}, "mean_basin_volumes_Å3": {"Ti": 10.4, "Fe": 17.1, "Ga": 19.0}}, "structure": {"cell": {"a": 3.038, "c": 15.09}, "sites": [["Ti", "1a", 0, 0, 0], ["Ti", "2g", 0, 0, 0.1966], ["Ti", "2g", 0, 0, 0.389], ["Fe", "2h", 0.5, 0.5, 0.0991], ["Fe", "2h", 0.5, 0.5, 0.2997], ["Ga", "1d", 0.5, 0.5, 0.5]], "relaxed_in": "r²SCAN", "starting_structure": "a calculated one from the Alexandria database"}, "ground_state": {"method": "r²SCAN", "program": "our DFT code", "energy_above_hull_meV_per_atom": 26, "magnetic_order": "ferrimagnetic", "kind_of_order_is_decided_in_this_method": false}, "notes_on_the_results": {"notes": ["The remaining notes are on the crystal's structure and ground state.", "The magnetic order is undecided, since the lowest states are too close to rank with confidence."]}, "run_times": {"this_property": ["Our DFT code, r²SCAN single point with Bader charges (10 atoms, 676 k-points, spin-polarised): 36 s on 16 vCPUs (AMD EPYC)."]}}